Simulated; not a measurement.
{"formula": "RaUO4", "space_group": "Pbcm", "property": "relaxed structure and formation energy", "method": {"name": "r²SCAN", "program": "dft", "known_error": "On compounds of Pa to Cm in our tests, with or without rVV10, it missed over 50 measured formation enthalpies by 0.07 to 0.08 eV per atom and 147 volumes by 2.2% on average."}, "notes": ["DFT took every step of the relaxation. No distortion of lower symmetry was looked for, except any that an order of spins or orbitals brings, so the crystal may be unstable against one.", "The values with spin–orbit coupling rest on a further run, with no atom moved. All the others leave it out. With Pa to Cm we haven't tested the coupling's effect on the formation energy against measurement, and it can differ much between functionals and between programs.", "The hull is built from a list of measured and predicted phases of these elements, in the same method. Most of those were relaxed by a learned potential and then loosely by DFT, which in a few left the potential's cell as it was.", "In our tests the cohesive energies of Th to Cm missed by up to 1 eV per atom.", "A label such as O1 counts that element's sites, in the structure's order.", "The formation energy is relative to bcc Ra, α-U and O₂ molecules.", "Nearly all the compounds of Ra from which the hull is built are copies of like elements' compounds, so a missing competing phase is likelier than usual.", "Radium and uranium have no stable isotopes, so this crystal is radioactive.", "Where empty 5f levels set the gap, that in r²SCAN can be far narrower than a hybrid functional's, and we haven't tested it against measurement.", "With spin–orbit coupling a gap in r²SCAN is usually too narrow, so it needn't be nearer the real one than the gap without."], "values": {"formation_energy_eV_per_atom": -3.393, "energy_above_hull_meV_per_atom": 0, "cohesive_energy_eV_per_atom": 6.44, "band_gap_eV": 2.41, "gap_is_direct": true, "least_direct_gap_eV": 2.41, "density_g_per_cm3": 8.63, "volume_Å3_per_atom": 16.93, "magnetic_order": "none", "formation_energy_with_spin_orbit_eV_per_atom": -3.429, "band_gap_with_spin_orbit_eV": 1.81, "least_direct_gap_with_spin_orbit_eV": 1.86, "dimensions_of_bonding": 3, "is_polar": false, "nearest_neighbours_Å": {"U–O": 1.91, "Ra–O": 2.8}, "neighbours": {"Ra": "10 O at 2.80 to 3.48 Å [1 more O at 3.80 Å]", "U": "6 O (2 at 1.91, 2 at 2.19 and 2 at 2.21 Å, the nearest two 180° apart) [UO₆ octahedron, uneven bonds]", "O1": "2 U at 2.21 Å (136° apart) and 2 Ra at 2.94 Å", "O2": "2 U at 2.19 Å (143° apart) and 2 Ra at 2.81 and 3.48 Å", "O3": "1 U at 1.91 Å and 3 Ra (1 at 2.80, 1 at 2.93 and 1 at 3.11 Å)"}, "shortest_distances_of_other_pairs_Å": {"Ra–U": 3.89}, "lowest_mixture_of_other_formulas": [{"formula": "RaU2O7", "space_group": "I4_1/amd", "share_of_atoms": 0.556, "formation_energy_eV_per_atom": -3.365, "structure_is_by_analogy": true}, {"formula": "Ra2UO5", "space_group": "C2/c", "share_of_atoms": 0.444, "formation_energy_eV_per_atom": -3.276, "structure_is_by_analogy": true}], "energy_above_that_mixture_meV_per_atom": -68}, "structure": {"cell": {"a": 5.944, "b": 8.228, "c": 8.31}, "sites": [["Ra", "4d", 0.4813, 0.1968, 0.25], ["U", "4a", 0, 0, 0], ["O", "4c", 0.1382, 0.25, 0], ["O", "4d", 0.111, 0.524, 0.25], ["O", "8e", 0.2916, 0.5722, 0.5641]], "relaxed_in": "r²SCAN", "before_relaxation": {"source": "a guess, made by putting other elements into another crystal's structure, with its cell estimated from like compounds, by learned potentials and a fit to DFT's volumes", "space_group": "Pbcm", "cell": {"a": 5.874, "b": 8.266, "c": 8.347}, "sites": [["Ra", "4d", 0.482, 0.1947, 0.25], ["U", "4a", 0, 0, 0], ["O", "4c", 0.148, 0.25, 0], ["O", "4d", 0.1175, 0.5293, 0.25], ["O", "8e", 0.2951, 0.5758, 0.5696]]}}, "notes_on_the_results": {"notes": ["Through its 10 O, Ra shares faces with 4 Ra, edges with 2 Ra and 6 U, and corners with 2 U. Through its 6 O, U shares edges with 6 Ra, and corners with 2 Ra and 4 U (U–O–U 136 to 143°).", "An estimate puts this formula's other structure higher. It rests on a stored DFT result in the DFT code's r²SCAN+rVV10, shifted by a fit to the scale of the DFT code's r²SCAN. Only the shift depends on a structure that a learned potential relaxed.", "The relaxed crystal is itself among the listed phases, one built by analogy with a form of BaUO₄.", "No moments survive from a start with parallel spins.", "The band gap is direct, at the zone-boundary point k = (0.5, 0, 0). The valence bands are as high at a point near k = (0, 0.25, 0), to within 0.01 eV. Here k is in the reciprocal axes of the conventional cell."]}, "run_times": {"relaxation_and_ground_state": ["r²SCAN single point, 2 runs (24 atoms): 58 s (16 k-points) and 67 s (24 k-points, spin-polarised) on 4 vCPUs (Intel Xeon).", "r²SCAN single point (24 atoms, 120 k-points): 41 s on 16 vCPUs (Intel Xeon).", "r²SCAN relaxation (24 atoms, 24 k-points, 9 steps): 70 s on 16 vCPUs (Intel Xeon).", "r²SCAN single point with band energies (24 atoms, 24 k-points, bands at 36 k-points): 25 s on 16 vCPUs (Intel Xeon).", "r²SCAN single point with band energies (24 atoms, 24 k-points, bands at 11 k-points): 69 s on 4 vCPUs (Intel Xeon).", "r²SCAN+SOC single point with band energies, 2 runs (24 atoms, 16 k-points): 3.0 min (bands at 12 k-points) and 40 min (with a search for the band edges over many further k-points) on 16 vCPUs (Intel Xeon).", "Together these used 12 vCPU-hours."]}}